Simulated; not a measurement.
{"material": "amorphous SiO₂/largely crystalline HfO₂ with an oxide layer of Tm, at 10.9×10¹⁴ cations/cm²", "family": "thinner and thicker dipole layers between amorphous silica and largely crystalline hafnia", "design": {"dopant": "Tm", "codopant": null, "share": 50, "cations": 12}, "added_cations_1e14_per_cm2": {"Tm": 10.88}, "method": "Learned potentials made this structure. NEP89 quenched the two films, and PET-MAD relaxed them, and then, with every mass set to 25 u, melted the middle of the stack at 5000 K, held it at 3200 K for 4.5 ps, cooled it to 1400 K in 9 ps and then to 100 K, and relaxed it. r²SCAN in our DFT code at 500 eV (PAW, Γ point, dipole correction) then relaxed it for up to 12 steps, towards 0.12 eV/Å. Atoms tagged 0 stayed where the potentials put them, and those tagged 2 moved as one body. The undoped stacks' and crystalline oxides' values were calculated beforehand in our DFT code, with the same PAW files. A threshold shift is the vacuum step of a blank, which is the same stack with a layer of HfO₂, less this stack's. The learned potential is poor for open 4f shells, so it melted Lu in place of Tm, and only the DFT relaxation tells the two apart. There Tm is trivalent, with its 4f electrons held in the core, so their levels are left out of the gap. The blank's layer has as many cations as this one. What HSE06 adds to the blank is taken from a blank with eight. No cell was tested for whether bonds still join the silica to the hafnia.", "check_against_measurements": "At this dose the method failed its check. With La, Al and Y, mean shifts from the blank were 0.37 V off, where predicting no shift gives 0.29, though the three came out in the measured order. From the stack with no layer, which wasn't the check's zero, they were 0.20 V off. The measured values were interpolated or scaled from other doses, and the other elements and quantities are unchecked at this one. No measured shift was compared for Tm.", "limits": "There is no silicon channel, gate metal or fixed charge, and the layer was put at the interface by hand. The potentials have no explicit long-range electrostatics. PET-MAD's energies favour large dipoles more than r²SCAN's do, so it probably exaggerates differences between layers. The slab's free faces can set its gap. The melt's height is fixed by an assumed volume for each oxide, which the added thickness mostly repeats.", "note": "This is one small glass. Its step scatters from glass to glass by 0.6 to 1.2 V, depending on the layer, so only the mean of many is a prediction. A state's shares are as our DFT code divides it among the atoms, and another division would give other shares.", "caution": "Some of these results are doubtful; see the notes after them.", "zero_of_the_shifts": "The blank only adds HfO₂ to HfO₂, which should shift nothing, yet its vacuum step lies 0.41 ± 0.05 V from that of the stack with no layer, for an unknown cause. So the zero of these shifts is unsure by about that much, and those from the blank were mostly more negative than the measured ones. This layer's mean shift is negative from the blank and positive from the stack with no layer, so the calculation doesn't show which way it moves a threshold.", "threshold_shift_of_all_cells_V": {"mean": -0.392, "standard_error": 0.08, "cells": 128, "mean_from_the_stack_with_no_layer": 0.018}, "r2SCAN": {"vacuum_step_hafnia_less_silica_eV": -2.227, "slab_gap_eV": 3.765, "highest_filled_state_shares": {"O": 0.95, "Si": 0.04, "Hf": 0.0, "Tm": 0.01}, "lowest_empty_state_shares": {"O": 0.4, "Si": 0.0, "Hf": 0.59, "Tm": 0.01}, "threshold_shift_V": 0.789, "largest_force_left_eV_per_angstrom": 0.108, "dopants": {"Tm": {"effective_coordination_number": 5.32, "oxygen_bond_angstrom": 2.211, "share_of_its_oxygens_on_Si": 0.52, "share_of_its_oxygens_on_Hf": 0.5}}, "Si_O_Si_bridges": 38, "oxygens_on_one_Si": 20, "O_O_bonds": 0}, "structure_from_the_learned_potentials": {"cell_angstrom": [10.5, 10.5, 31.0], "elements": "O Si Si O O Si Si O O Si O O O O O O Si Si O O O O O Si O O O O O Si O O Si Si Si O O O O O Si O Si O O Si O Si O O O O O O Si Si Si O Si O Si O O O O O Si Si Si O O O O O Hf O O O O O Hf O Hf O Hf O O O O Hf O O O O O Hf O Hf Hf O Hf O O Hf Hf O O O O Hf O O Hf O O Hf Hf O Hf Hf O Hf Hf O O O Hf O O O O Hf O Hf O O Hf Hf O O O O O O O O O O O O Tm O O O Tm Tm Tm O Tm Tm O O O Tm Tm Tm O O Tm Tm Tm O O O", "tags": "100010010110110111110011000011111010011100101100100110011100101100100111222212212121221211222221122221211212112212211212111111212112211222111111111111111111111111111111111111", "positions_angstrom": [[0.253, 3.083, 12.339], [0.858, 0.258, 6.814], [0.683, 7.931, 6.466], [0.767, 7.976, 8.096], [5.116, 2.096, 14.702], [5.648, 7.048, 6.72], [1.409, 3.101, 6.879], [4.508, 6.254, 10.388], [6.904, 7.275, 5.668], [0.996, 2.177, 13.408], [7.837, 9.89, 11.6], [8.52, 2.298, 8.341], [5.379, 10.266, 15.534], [5.251, 10.393, 12.435], [2.857, 6.079, 8.185], [2.37, 9.088, 13.216], [2.216, 4.335, 15.337], [6.108, 1.226, 15.715], [10.32, 9.72, 12.334], [1.78, 9.296, 10.611], [10.346, 3.455, 6.62], [1.143, 9.414, 5.932], [1.843, 0.93, 12.67], [9.215, 9.161, 11.176], [4.306, 6.373, 6.064], [8.108, 4.556, 7.12], [7.948, 8.412, 7.752], [8.141, 2.042, 5.868], [6.497, 1.587, 10.088], [7.632, 2.586, 9.684], [6.992, 5.905, 11.333], [5.028, 5.366, 12.913], [5.476, 6.308, 11.714], [8.178, 8.204, 6.132], [6.465, 9.295, 12.376], [1.36, 10.481, 8.336], [1.685, 6.778, 5.938], [7.389, 8.105, 16.68], [6.09, 9.398, 9.674], [1.285, 3.832, 16.618], [8.206, 0.493, 6.422], [6.148, 6.028, 7.868], [9.218, 3.624, 12.148], [6.993, 0.261, 7.516], [2.096, 3.082, 14.226], [1.484, 9.859, 12.14], [1.627, 2.932, 8.466], [8.802, 3.104, 6.945], [9.879, 9.466, 9.759], [5.395, 8.51, 7.45], [6.852, 3.969, 9.371], [8.634, 2.707, 10.954], [4.13, 3.892, 8.814], [9.749, 0.4, 6.936], [2.838, 5.842, 6.591], [2.843, 3.09, 9.534], [8.494, 6.164, 10.865], [5.666, 7.887, 12.178], [6.639, 9.308, 8.185], [1.596, 1.596, 6.246], [8.917, 8.67, 16.942], [2.412, 4.269, 6.306], [7.233, 9.089, 13.794], [3.245, 1.72, 10.21], [9.667, 7.594, 5.942], [8.064, 9.692, 5.427], [3.57, 5.311, 9.459], [0.899, 9.18, 9.187], [7.376, 5.182, 8.437], [8.488, 6.054, 9.254], [3.94, 7.54, 15.411], [2.484, 4.48, 10.402], [4.545, 6.453, 23.762], [4.215, 8.202, 25.573], [3.066, 9.953, 25.147], [7.023, 4.703, 25.526], [9.398, 5.359, 15.935], [9.468, 8.206, 25.57], [7.066, 9.956, 23.567], [0.422, 6.22, 19.774], [0.402, 1.203, 24.04], [9.339, 7.285, 17.766], [5.659, 4.702, 24.048], [1.506, 0.96, 17.992], [3.069, 2.952, 25.144], [1.771, 4.708, 25.523], [8.222, 4.914, 21.409], [7.072, 6.447, 23.565], [3.799, 4.452, 15.697], [7.297, 9.871, 21.382], [4.542, 2.953, 23.754], [4.541, 9.956, 23.762], [9.793, 6.456, 23.757], [1.77, 1.203, 25.513], [9.467, 4.708, 25.573], [1.885, 9.785, 21.287], [6.008, 3.136, 19.778], [8.322, 6.453, 25.15], [5.657, 1.205, 24.052], [9.465, 1.199, 25.568], [8.32, 2.954, 25.155], [3.344, 10.129, 19.899], [1.817, 2.957, 23.56], [1.939, 3.077, 21.405], [7.218, 3.11, 18.097], [7.072, 2.953, 23.569], [1.175, 1.191, 21.744], [9.793, 2.957, 23.765], [0.544, 8.21, 21.868], [6.829, 6.472, 21.502], [9.786, 9.953, 23.752], [7.026, 8.203, 25.519], [9.707, 4.48, 20.163], [1.817, 9.95, 23.56], [1.821, 6.452, 23.56], [7.085, 3.002, 21.448], [4.675, 8.557, 20.02], [4.211, 1.207, 25.573], [2.372, 9.581, 17.921], [3.069, 6.452, 25.148], [0.534, 4.627, 21.905], [4.567, 4.593, 19.951], [1.707, 6.466, 21.424], [9.054, 10.341, 20.656], [5.749, 4.6, 21.908], [6.001, 1.765, 17.236], [0.408, 4.707, 24.046], [1.608, 5.836, 15.164], [1.774, 8.205, 25.517], [6.351, 1.183, 21.91], [6.25, 9.686, 19.765], [8.32, 9.952, 25.149], [7.023, 1.207, 25.528], [7.734, 5.9, 16.917], [5.817, 8.283, 21.977], [4.213, 4.699, 25.568], [0.406, 8.206, 24.042], [5.655, 8.204, 24.048], [5.341, 6.538, 20.112], [4.024, 8.198, 18.164], [8.148, 7.824, 21.01], [0.769, 3.161, 19.668], [3.247, 4.955, 18.462], [6.06, 5.086, 18.072], [8.366, 3.576, 13.509], [1.45, 7.894, 17.192], [9.671, 8.997, 15.548], [9.137, 9.778, 18.064], [10.408, 1.539, 14.42], [8.607, 2.649, 20.151], [9.976, 1.053, 19.017], [3.03, 7.966, 21.239], [7.654, 1.199, 15.186], [7.276, 3.881, 16.167], [2.367, 2.829, 18.22], [4.368, 6.178, 17.084], [5.893, 8.205, 15.181], [3.4, 2.772, 20.116], [4.917, 0.494, 10.393], [2.007, 8.023, 15.099], [9.04, 7.595, 11.376], [2.623, 10.027, 15.905], [9.461, 5.119, 11.578], [8.95, 10.405, 14.2], [0.495, 5.94, 17.252], [5.686, 4.248, 14.553], [8.699, 4.839, 18.489], [6.164, 6.113, 15.604], [3.719, 0.368, 14.293], [9.739, 8.321, 19.77], [9.178, 3.167, 15.53], [8.968, 2.237, 17.523], [0.951, 9.51, 19.542], [3.043, 4.965, 21.336]]}, "structure_after_r2SCAN": {"cell_angstrom": [10.5, 10.5, 31.0], "elements": "O Si Si O O Si Si O O Si O O O O O O Si Si O O O O O Si O O O O O Si O O Si Si Si O O O O O Si O Si O O Si O Si O O O O O O Si Si Si O Si O Si O O O O O Si Si Si O O O O O Hf O O O O O Hf O Hf O Hf O O O O Hf O O O O O Hf O Hf Hf O Hf O O Hf Hf O O O O Hf O O Hf O O Hf Hf O Hf Hf O Hf Hf O O O Hf O O O O Hf O Hf O O Hf Hf O O O O O O O O O O O O Tm O O O Tm Tm Tm O Tm Tm O O O Tm Tm Tm O O Tm Tm Tm O O O", "tags": "100010010110110111110011000011111010011100101100100110011100101100100111222212212121221211222221122221211212112212211212111111212112211222111111111111111111111111111111111111", "positions_angstrom": [[0.016, 2.711, 12.341], [0.858, 0.258, 6.814], [0.683, 7.931, 6.466], [0.767, 7.976, 8.096], [5.213, 1.532, 14.737], [5.648, 7.048, 6.72], [1.409, 3.101, 6.879], [4.468, 6.19, 10.46], [6.904, 7.275, 5.668], [0.956, 1.842, 13.288], [7.802, 9.482, 11.406], [8.52, 2.298, 8.341], [5.514, 9.634, 15.394], [5.336, 10.187, 12.413], [2.857, 6.079, 8.185], [2.323, 8.789, 13.211], [2.256, 3.852, 15.237], [6.224, 0.596, 15.668], [10.319, 9.474, 12.328], [1.814, 9.15, 10.578], [10.346, 3.455, 6.62], [1.143, 9.414, 5.932], [1.844, 0.656, 12.543], [9.267, 8.912, 11.126], [4.306, 6.373, 6.064], [8.108, 4.556, 7.12], [7.948, 8.412, 7.752], [8.141, 2.042, 5.868], [6.27, 1.559, 9.832], [7.502, 2.507, 9.605], [7.025, 6.179, 11.163], [5.338, 5.055, 12.84], [5.518, 6.16, 11.713], [8.178, 8.204, 6.132], [6.511, 9.061, 12.352], [1.36, 10.481, 8.336], [1.685, 6.778, 5.938], [7.541, 7.474, 16.392], [6.027, 9.35, 9.653], [1.298, 3.227, 16.449], [8.206, 0.493, 6.422], [6.148, 6.028, 7.868], [8.991, 3.298, 12.174], [6.993, 0.261, 7.516], [2.061, 2.81, 13.978], [1.48, 9.598, 12.125], [1.627, 2.932, 8.466], [8.802, 3.104, 6.945], [9.896, 9.442, 9.766], [5.395, 8.51, 7.45], [6.852, 3.969, 9.371], [8.374, 2.436, 10.974], [4.099, 3.884, 8.881], [9.749, 0.4, 6.936], [2.838, 5.842, 6.591], [2.797, 3.093, 9.578], [8.574, 6.014, 10.833], [5.553, 7.681, 12.432], [6.639, 9.308, 8.185], [1.596, 1.596, 6.246], [9.016, 8.024, 16.85], [2.412, 4.269, 6.306], [7.403, 8.771, 13.685], [3.175, 1.751, 10.314], [9.667, 7.594, 5.942], [8.064, 9.692, 5.427], [3.517, 5.302, 9.481], [0.899, 9.18, 9.187], [7.376, 5.182, 8.437], [8.597, 5.926, 9.226], [3.987, 7.06, 15.281], [2.396, 4.502, 10.404], [4.537, 5.75, 23.706], [4.207, 7.5, 25.517], [3.058, 9.25, 25.091], [7.016, 4.0, 25.471], [9.434, 4.752, 15.982], [9.46, 7.503, 25.514], [7.058, 9.254, 23.511], [0.412, 5.548, 19.714], [0.395, 0.5, 23.984], [9.369, 6.664, 17.742], [5.651, 4.0, 23.992], [1.471, 0.332, 17.979], [3.061, 2.25, 25.088], [1.764, 4.006, 25.467], [8.199, 4.212, 21.412], [7.064, 5.744, 23.509], [3.842, 3.902, 15.539], [7.263, 9.173, 21.327], [4.534, 2.25, 23.698], [4.533, 9.253, 23.706], [9.786, 5.754, 23.701], [1.762, 0.5, 25.457], [9.459, 4.006, 25.517], [1.87, 9.106, 21.246], [5.992, 2.474, 19.708], [8.314, 5.751, 25.094], [5.649, 0.502, 23.996], [9.457, 0.496, 25.512], [8.313, 2.251, 25.099], [3.345, 9.47, 19.901], [1.809, 2.254, 23.505], [1.938, 2.413, 21.31], [7.225, 2.482, 18.057], [7.065, 2.251, 23.513], [1.164, 0.523, 21.676], [9.785, 2.254, 23.709], [0.52, 7.52, 21.813], [6.805, 5.77, 21.452], [9.779, 9.25, 23.696], [7.018, 7.5, 25.463], [9.663, 3.816, 20.137], [1.809, 9.248, 23.504], [1.813, 5.75, 23.504], [7.04, 2.313, 21.385], [4.657, 7.872, 19.975], [4.204, 0.505, 25.517], [2.398, 8.976, 17.925], [3.061, 5.749, 25.092], [0.521, 3.942, 21.855], [4.558, 3.953, 19.793], [1.693, 5.781, 21.367], [9.019, 9.643, 20.612], [5.715, 3.905, 21.849], [6.112, 1.051, 17.216], [0.4, 4.004, 23.99], [1.676, 5.372, 15.229], [1.766, 7.502, 25.461], [6.31, 0.487, 21.857], [6.236, 8.995, 19.709], [8.312, 9.25, 25.093], [7.015, 0.505, 25.472], [7.751, 5.302, 16.902], [5.8, 7.589, 21.933], [4.206, 3.996, 25.512], [0.399, 7.504, 23.986], [5.647, 7.502, 23.992], [5.317, 5.865, 20.081], [4.022, 7.549, 18.13], [8.124, 7.122, 20.959], [0.74, 2.525, 19.607], [3.177, 4.357, 18.336], [5.961, 4.451, 18.022], [8.146, 3.209, 13.553], [1.497, 7.32, 17.184], [9.915, 8.351, 15.526], [9.142, 9.157, 17.967], [10.501, 1.117, 14.381], [8.598, 1.975, 20.128], [9.968, 0.398, 19.015], [3.006, 7.28, 21.188], [7.776, 0.683, 15.165], [7.299, 3.3, 16.176], [2.298, 2.221, 18.111], [4.347, 5.6, 16.931], [5.974, 7.52, 14.842], [3.372, 2.126, 19.986], [4.8, 0.391, 10.405], [2.003, 7.558, 15.067], [9.389, 7.332, 11.298], [2.706, 9.495, 15.941], [9.222, 4.824, 11.671], [9.149, 9.867, 14.299], [0.587, 5.357, 17.275], [5.902, 3.677, 14.416], [8.58, 4.258, 18.537], [6.181, 5.506, 15.568], [3.818, -0.177, 14.304], [9.725, 7.664, 19.74], [9.233, 2.608, 15.55], [9.036, 1.696, 17.514], [0.932, 8.886, 19.513], [3.02, 4.298, 21.214]]}, "notes_on_the_results": {"known_limit": "Where our DFT code holds a lanthanide's 4f shell in the core, it uses pslibrary's PAW files with an added f projector. That projector was set by agreement with VASP, so a repeat in VASP isn't wholly independent. "}, "run_times": ["melt and quench of 2 cells with the learned potential PET-MAD, 64 runs (174 atoms): 3,238 to 5,021 s each on 4 vCPUs (AMD EPYC).", "r²SCAN relaxation in our DFT code, 128 runs (174 atoms): 156 to 1,093 s each on 16 vCPUs (AMD EPYC, Intel Xeon).", "HSE06 single point in our DFT code, 4 runs (174 atoms): 609 to 1,750 s each on 16 vCPUs (AMD EPYC, Intel Xeon)."]}